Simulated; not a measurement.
{"material": "amorphous SiO₂/largely crystalline HfO₂ with an oxide layer of 50% Ba and 50% Te", "family": "dipole layers between amorphous silica and largely crystalline hafnia", "design": {"dopant": "Te", "codopant": "Ba", "share": 50}, "added_cations_1e14_per_cm2": {"Ba": 3.63, "Te": 3.63}, "method": "Learned potentials made this structure. NEP89 quenched the two films, and PET-MAD relaxed them, and then, with every mass set to 25 u, melted the middle of the stack at 5000 K, held it at 3200 K for 4.5 ps, cooled it to 1400 K in 9 ps and then to 100 K, and relaxed it. r²SCAN at 500 eV (PAW, Γ point, dipole correction) then relaxed it for up to 12 steps, towards 0.12 eV/Å. Atoms tagged 0 stayed where the potentials put them, and those tagged 2 moved as one body. The undoped stacks' and crystalline oxides' values were calculated beforehand in the DFT code, with the same PAW files. A threshold shift is the vacuum step of a blank, which is the same stack with a layer of HfO₂, less this stack's.", "check_against_measurements": "This method missed its check: for six elements, differences between mean shifts were 0.32 V off, where 0.25 was allowed and predicting no change gives 0.44. That supports a large change's direction, and not its size. The other quantities are unchecked. No measured shift was compared for Ba. No measured shift was compared for Te.", "limits": "There is no silicon channel, gate metal or fixed charge, and the layer was put at the interface by hand. The potentials have no explicit long-range electrostatics. PET-MAD's energies favour large dipoles more than r²SCAN's do, so it probably exaggerates differences between layers. The slab's free faces can set its gap. The melt's height is fixed by an assumed volume for each oxide, which the added thickness mostly repeats.", "note": "This is one small glass. Its step scatters from glass to glass by 0.6 to 1.2 V, depending on the layer, so only the mean of many is a prediction. A state's shares are as the DFT code divides it among the atoms, and another division would give other shares.", "zero_of_the_shifts": "The blank only adds HfO₂ to HfO₂, which should shift nothing, yet its vacuum step lies 0.26 ± 0.05 V from that of the stack with no layer, for an unknown cause. So the zero of these shifts is unsure by about that much, and those from the blank were mostly more negative than the measured ones.", "threshold_shift_of_all_cells_V": {"mean": -1.042, "standard_error": 0.08, "cells": 127, "mean_from_the_stack_with_no_layer": -0.766}, "r2SCAN": {"vacuum_step_hafnia_less_silica_eV": -0.083, "slab_gap_eV": 3.184, "highest_filled_state_shares": {"Si": 0.02, "O": 0.72, "Hf": 0.01, "Te": 0.24, "Ba": 0.01}, "lowest_empty_state_shares": {"Si": 0.01, "O": 0.44, "Hf": 0.07, "Te": 0.45, "Ba": 0.03}, "threshold_shift_V": -1.445, "largest_force_left_eV_per_angstrom": 0.558, "dopants": {"Ba": {"effective_coordination_number": 5.43, "oxygen_bond_angstrom": 2.697, "share_of_its_oxygens_on_Si": 0.58, "share_of_its_oxygens_on_Hf": 0.29}, "Te": {"effective_coordination_number": 3.36, "oxygen_bond_angstrom": 1.931, "share_of_its_oxygens_on_Si": 0.23, "share_of_its_oxygens_on_Hf": 0.54}}, "Si_O_Si_bridges": 44, "oxygens_on_one_Si": 8, "O_O_bonds": 0}, "structure_from_the_learned_potentials": {"cell_angstrom": [10.5, 10.5, 30.0], "elements": "Si O O O O O O O O O Si O Si O O Si Si Si O O O O Si O O O O O Si O O Si O O O Si Si O O O O O O O O Si O Si O O Si Si Si O Si Si Si Si O O Si O O Si O O O Si O O Si O O O Hf Hf Hf O O Hf Hf O O O O Hf O O O Hf O O Hf O O O Hf O O Hf Hf Hf O Hf O O O O Hf O Hf O O O Hf Hf O O O O Hf O Hf O Hf O O O O Hf O O O O O O O Hf O O O O Hf Hf O O O O Te O Ba O O Te O O O O O Ba Te Ba Ba Te", "tags": "10111111100010110000100100100100111111000100100010111111100011001100011121121111111122221112121212122121122122222111212221212212122211211121122211111111111111111111", "positions_angstrom": [[8.794, 4.406, 12.978], [1.604, 3.578, 8.679], [9.02, 1.639, 9.732], [0.469, 2.759, 10.92], [9.372, 5.503, 11.9], [8.095, 9.735, 9.95], [6.959, 1.094, 11.456], [4.906, 5.367, 10.932], [5.675, 9.254, 10.651], [5.848, 6.997, 9.042], [1.526, 3.075, 7.146], [8.261, 9.441, 5.415], [9.601, 1.96, 11.238], [1.726, 1.472, 7.08], [8.942, 8.814, 14.684], [8.182, 8.411, 13.384], [8.939, 3.014, 6.061], [4.393, 4.19, 7.088], [9.164, 0.213, 7.538], [5.529, 4.785, 6.029], [2.057, 0.96, 9.483], [5.599, 0.946, 6.243], [9.341, 0.075, 5.92], [1.218, 9.239, 13.277], [7.541, 5.536, 7.599], [2.897, 3.779, 6.482], [4.423, 0.927, 10.563], [0.413, 10.182, 5.658], [8.28, 0.438, 8.858], [2.617, 6.894, 12.399], [4.138, 5.215, 8.321], [7.196, 8.347, 6.047], [0.506, 7.135, 10.524], [6.856, 5.445, 15.677], [0.596, 9.688, 10.587], [0.81, 10.251, 12.147], [1.708, 9.861, 9.454], [7.142, 4.58, 13.157], [1.435, 9.415, 7.898], [3.192, 10.084, 6.01], [8.231, 4.339, 5.358], [10.002, 0.734, 12.227], [5.116, 2.912, 7.784], [6.744, 0.899, 8.573], [8.441, 6.767, 9.779], [7.1, 5.345, 6.039], [7.702, 2.66, 7.084], [7.386, 6.855, 8.543], [3.078, 9.277, 10.168], [7.171, 6.848, 5.359], [1.629, 3.625, 10.272], [4.546, 6.131, 9.602], [2.894, 1.397, 10.804], [8.73, 3.031, 12.081], [4.513, 9.96, 9.828], [9.476, 6.88, 11.043], [7.042, 10.058, 11.209], [1.708, 10.411, 6.642], [7.702, 8.119, 7.576], [9.097, 1.572, 5.269], [6.569, 5.768, 14.156], [1.655, 5.024, 10.979], [4.488, 10.1, 8.239], [6.295, 1.896, 7.382], [9.193, 8.05, 12.115], [2.212, 0.725, 12.098], [5.653, 8.899, 6.065], [4.717, 10.113, 6.63], [10.487, 3.394, 6.572], [3.039, 2.988, 10.821], [1.994, 6.596, 10.914], [3.1, 6.892, 9.772], [4.672, 5.928, 24.731], [1.094, 5.964, 21.032], [5.036, 5.831, 19.408], [6.111, 9.431, 23.204], [10.39, 2.352, 19.267], [3.603, 5.87, 20.894], [8.932, 5.889, 20.716], [7.769, 0.705, 20.565], [2.594, 7.706, 20.624], [9.258, 7.777, 19.033], [6.379, 2.444, 21.06], [6.385, 5.958, 21.061], [2.231, 5.93, 24.68], [0.861, 2.43, 23.199], [9.923, 9.43, 24.73], [4.996, 0.681, 22.913], [4.182, 7.723, 19.364], [5.1, 2.438, 19.286], [8.905, 9.429, 20.915], [10.245, 7.68, 22.916], [5.024, 9.615, 19.325], [4.997, 7.679, 22.917], [6.346, 4.152, 19.124], [10.247, 4.181, 22.915], [10.37, 9.452, 19.507], [2.231, 2.43, 24.672], [3.863, 0.73, 19.004], [8.777, 4.178, 24.308], [6.114, 2.43, 23.209], [7.717, 4.18, 20.574], [9.923, 5.929, 24.73], [7.825, 7.653, 20.578], [3.595, 9.538, 20.875], [4.996, 4.179, 22.916], [2.272, 0.678, 22.717], [4.867, 6.214, 17.322], [0.862, 5.931, 23.204], [2.231, 9.434, 24.677], [3.524, 4.178, 24.305], [7.482, 2.433, 24.686], [7.524, 4.175, 22.724], [7.31, 7.076, 13.622], [2.475, 4.176, 20.618], [10.435, 6.031, 19.306], [7.524, 0.685, 22.724], [1.094, 2.422, 21.02], [7.523, 7.68, 22.723], [4.672, 9.429, 24.728], [3.525, 0.678, 24.302], [4.291, 3.558, 14.596], [6.111, 5.929, 23.206], [5.374, 9.065, 17.362], [3.526, 7.678, 24.306], [7.481, 9.433, 24.677], [6.388, 9.326, 20.898], [2.274, 4.181, 22.718], [1.104, 9.437, 21.084], [8.776, 7.679, 24.307], [9.925, 2.428, 24.728], [10.245, 0.679, 22.912], [2.434, 5.608, 14.767], [8.905, 2.488, 20.685], [4.672, 2.427, 24.731], [3.659, 2.46, 20.805], [1.146, 0.677, 19.074], [2.516, 0.74, 20.587], [7.482, 5.931, 24.679], [9.183, 0.61, 19.031], [6.724, 7.182, 18.861], [2.274, 7.679, 22.722], [0.861, 9.43, 23.203], [8.777, 0.679, 24.307], [4.561, 0.766, 14.76], [4.989, 6.219, 13.83], [3.809, 4.19, 18.996], [9.045, 4.222, 18.793], [6.265, 7.421, 16.967], [4.884, 2.491, 17.11], [3.942, 9.282, 13.355], [10.448, 2.79, 17.099], [6.391, 0.771, 19.121], [9.176, 4.171, 16.753], [1.108, 4.203, 19.117], [7.114, 9.407, 12.689], [9.596, 4.499, 14.356], [1.249, 7.713, 19.072], [10.332, 5.66, 17.032], [6.243, 3.246, 10.741], [3.477, 5.156, 13.31], [0.334, 7.225, 14.764], [2.547, 3.946, 16.759], [5.49, 2.252, 15.335]]}, "structure_after_r2SCAN": {"cell_angstrom": [10.5, 10.5, 30.0], "elements": "Si O O O O O O O O O Si O Si O O Si Si Si O O O O Si O O O O O Si O O Si O O O Si Si O O O O O O O O Si O Si O O Si Si Si O Si Si Si Si O O Si O O Si O O O Si O O Si O O O Hf Hf Hf O O Hf Hf O O O O Hf O O O Hf O O Hf O O O Hf O O Hf Hf Hf O Hf O O O O Hf O Hf O O O Hf Hf O O O O Hf O Hf O Hf O O O O Hf O O O O O O O Hf O O O O Hf Hf O O O O Te O Ba O O Te O O O O O Ba Te Ba Ba Te", "tags": "10111111100010110000100100100100111111000100100010111111100011001100011121121111111122221112121212122121122122222111212221212212122211211121122211111111111111111111", "positions_angstrom": [[8.666, 4.422, 12.776], [1.604, 3.578, 8.679], [9.116, 1.609, 9.633], [0.364, 2.857, 10.955], [9.385, 5.531, 11.845], [8.111, 9.694, 9.906], [7.049, 1.105, 11.28], [4.81, 5.489, 10.941], [5.668, 9.288, 10.676], [5.848, 6.997, 9.042], [1.526, 3.075, 7.146], [8.261, 9.441, 5.415], [9.491, 1.99, 11.165], [1.726, 1.472, 7.08], [8.94, 8.686, 14.712], [8.248, 8.396, 13.341], [8.939, 3.014, 6.061], [4.393, 4.19, 7.088], [9.164, 0.213, 7.538], [5.529, 4.785, 6.029], [1.973, 0.967, 9.498], [5.599, 0.946, 6.243], [9.341, 0.075, 5.92], [1.076, 9.35, 13.38], [7.541, 5.536, 7.599], [2.897, 3.779, 6.482], [4.338, 0.93, 10.572], [0.413, 10.182, 5.658], [8.28, 0.438, 8.858], [2.537, 7.056, 12.194], [4.138, 5.215, 8.321], [7.196, 8.347, 6.047], [0.448, 7.163, 10.327], [6.569, 5.612, 15.493], [0.578, 9.675, 10.627], [0.707, 10.291, 12.176], [1.666, 9.861, 9.466], [7.036, 4.678, 13.043], [1.435, 9.415, 7.898], [3.192, 10.084, 6.01], [8.231, 4.339, 5.358], [9.916, 0.802, 12.199], [5.116, 2.912, 7.784], [6.744, 0.899, 8.573], [8.407, 6.773, 9.779], [7.1, 5.345, 6.039], [7.702, 2.66, 7.084], [7.386, 6.855, 8.543], [3.053, 9.3, 10.17], [7.171, 6.848, 5.359], [1.551, 3.647, 10.268], [4.517, 6.179, 9.558], [2.802, 1.391, 10.821], [8.527, 3.094, 11.857], [4.5, 9.968, 9.834], [9.479, 6.913, 10.992], [7.085, 10.051, 11.177], [1.708, 10.411, 6.642], [7.702, 8.119, 7.576], [9.097, 1.572, 5.269], [6.387, 5.905, 13.941], [1.631, 5.099, 10.857], [4.488, 10.1, 8.239], [6.295, 1.896, 7.382], [9.25, 8.076, 12.068], [2.109, 0.751, 12.114], [5.653, 8.899, 6.065], [4.717, 10.113, 6.63], [10.487, 3.394, 6.572], [2.935, 2.985, 10.86], [1.939, 6.675, 10.726], [3.06, 6.951, 9.598], [3.499, 5.818, 24.004], [-0.046, 5.9, 20.3], [3.895, 5.731, 18.68], [4.938, 9.321, 22.477], [9.252, 2.22, 18.6], [2.469, 5.776, 20.158], [7.755, 5.776, 20.038], [6.59, 0.584, 19.845], [1.397, 7.575, 19.878], [8.084, 7.632, 18.356], [5.218, 2.306, 20.32], [5.219, 5.881, 20.29], [1.058, 5.82, 23.953], [-0.312, 2.32, 22.472], [8.75, 9.32, 24.004], [3.823, 0.571, 22.186], [2.875, 7.569, 18.482], [3.956, 2.301, 18.608], [7.746, 9.326, 20.221], [9.072, 7.57, 22.189], [3.868, 9.426, 18.604], [3.824, 7.569, 22.191], [5.215, 4.037, 18.409], [9.074, 4.071, 22.188], [9.178, 9.341, 18.788], [1.058, 2.32, 23.945], [2.722, 0.579, 18.284], [7.604, 4.068, 23.581], [4.941, 2.32, 22.482], [6.593, 4.061, 19.844], [8.75, 5.819, 24.004], [6.683, 7.568, 19.91], [2.464, 9.371, 20.124], [3.823, 4.069, 22.19], [1.099, 0.568, 21.99], [4.07, 6.079, 16.585], [-0.311, 5.821, 22.478], [1.058, 9.324, 23.951], [2.351, 4.068, 23.578], [6.308, 2.323, 23.96], [6.351, 4.065, 21.997], [7.238, 7.129, 13.413], [1.361, 4.056, 19.912], [9.261, 5.877, 18.619], [6.351, 0.575, 21.997], [-0.043, 2.272, 20.315], [6.35, 7.57, 21.996], [3.498, 9.319, 24.001], [2.352, 0.568, 23.576], [4.366, 3.625, 13.919], [4.938, 5.819, 22.48], [4.026, 8.947, 16.444], [2.352, 7.568, 23.579], [6.308, 9.323, 23.951], [5.204, 9.264, 20.237], [1.101, 4.071, 21.992], [-0.051, 9.292, 20.346], [7.603, 7.569, 23.58], [8.752, 2.318, 24.001], [9.072, 0.569, 22.186], [2.096, 5.641, 14.513], [7.734, 2.365, 19.985], [3.499, 2.317, 24.004], [2.505, 2.328, 20.081], [-0.003, 0.515, 18.365], [1.366, 0.589, 19.865], [6.308, 5.821, 23.953], [8.014, 0.491, 18.331], [5.434, 7.534, 18.246], [1.101, 7.569, 21.995], [-0.312, 9.32, 22.476], [7.604, 0.569, 23.58], [4.612, 0.921, 14.133], [4.804, 6.399, 13.684], [2.689, 4.088, 18.269], [7.97, 4.119, 18.106], [5.251, 7.481, 16.321], [3.782, 2.394, 16.43], [3.769, 9.253, 13.345], [9.487, 2.593, 16.529], [5.236, 0.607, 18.36], [8.339, 4.058, 16.026], [0.002, 4.059, 18.471], [7.259, 9.501, 12.679], [9.408, 4.209, 14.182], [0.086, 7.632, 18.263], [9.463, 5.529, 16.482], [5.772, 3.164, 11.215], [3.259, 5.333, 13.111], [0.546, 7.747, 15.493], [1.382, 3.622, 16.034], [5.102, 2.357, 15.132]]}, "run_times": ["melt and quench of 2 cells with the learned potential PET-MAD, 64 runs (164 atoms): 2,436 to 5,922 s each on 4 vCPUs (AMD EPYC, Intel Xeon).", "r²SCAN relaxation, 127 runs (164 atoms): 134 to 1,048 s each on 16 vCPUs (AMD EPYC, Intel Xeon).", "HSE06 single point, 4 runs (164 atoms): 400 to 877 s each on 16 vCPUs (AMD EPYC, Intel Xeon)."]}